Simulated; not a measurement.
{"formula": "YbZn13", "space_group": "Fm-3c", "property": "optical response and colour of a metal", "method": {"name": "r²SCAN", "program": "dft", "known_error": "In our tests on 21 metals, its reflectance near 633 nm missed the measured one by 4 percentage points in the median, but by 19 to 28 in copper, TiN and AuAl₂, and in an earlier test by 38 in VN."}, "notes": ["The spectrum is that of independent particles, without local fields or spin–orbit coupling. The free electrons' damping isn't calculated, but taken as 0.1 eV. The transitions between bands are smeared by 0.1 eV, and their lifetimes, which would smooth peaks and dips, are left out.", "A reflectance is a flat surface's at normal incidence, and the colour is that of its mirror reflection in daylight. They and ε are means over polarisations. The film is free-standing and has that mean ε, and the sunlight is AM1.5G. The sphere is far smaller than the wavelength, and a value for a range is a mean over photon energy.", "Correlation, which makes the electrons of a narrow f band heavier, is left out, so the real plasma energies are probably lower. r²SCAN misplaces the f levels of Yb, so the transitions from or to them are unreliable.", "The lowest plasmon is taken as the first energy at which ε₁ rises through zero with an ε₂ under 2, or under 5 if that zero is sharp. The strongest peak of energy loss can lie far higher. Over 8 eV ε₁ often grazes zero, so the plasmon can be many eV wide, and another zero could have counted. Its energy hasn't been tested against measurement.", "The remaining notes are on the crystal's structure and ground state.", "r²SCAN binds trivalent Yb too weakly, by about 0.6 eV for each Yb atom beyond its usual error, and divalent YbCl₂ by 0.4, in our tests against measurement. It also puts Yb's filled 4f levels too high, which narrows the gap of a compound of divalent Yb or closes it."], "values": {"unscreened_plasma_energy_of_free_electrons_eV": 3.53, "lowest_plasmon_eV": 11.72, "interband_onset_eV": null, "reflectance_percent": {"450 nm": 72, "550 nm": 71, "633 nm": 67, "650 nm": 67}, "permittivity_at_633_nm": {"ε1": -3.5, "ε2": 45}, "interband_ε2": {"0.5 eV": 72, "0.75 eV": 39, "1 eV": 52, "1.25 eV": 63, "1.5 eV": 54, "2 eV": 45, "3 eV": 21, "5 eV": 3.6}, "plasmonic_quality_−ε1/ε2_at_633_nm": 0.08, "colour_CIELAB": {"L*": 87, "a*": 0, "b*": -2, "C*": 2}, "sunlight_absorbed_by_an_opaque_piece_percent": 32, "daylight_through_a_10_nm_film_percent": 9, "absorption_of_a_small_sphere_in_water_um2_per_um3": {"400 to 700 nm": 7.3, "700 to 1350 nm": 2.5}, "mean_interband_ε2_from_800_to_2500_nm": 52}, "structure": {"cell": {"a": 11.991}, "sites": [["Yb", "8a", 0.25, 0.25, 0.25], ["Zn", "8b", 0, 0, 0], ["Zn", "96i", 0, 0.1205, 0.1797]], "relaxed_in": "r²SCAN", "starting_structure": "a calculated one from the Materials Project"}, "ground_state": {"method": "r²SCAN", "program": "dft", "energy_above_hull_meV_per_atom": 0, "magnetic_order": "none"}, "notes_on_the_results": {"notes": ["The mean ε₁ first rises through zero at 0.64 eV, but with an ε₂ of 46 that is too damped to count as a plasmon. The lowest zero that is sharp, or has little loss, is the plasmon at 11.72 eV.", "Up to 8 eV, the mean ε₂ of the transitions between bands has a local peak of 64 at 1.3 eV. It is already over 1 at 0.3 eV, the lowest energy that is looked at, so no onset is given. A clear window, in which it stays under 1 just above the plasmon, is looked for only where the plasmon lies under 5 eV.", "The absorption of a small sphere of it in water has no strong, clear peak between 0.5 and 5 eV, but rises to 72 μm² per μm³ by 5 eV. The sphere's plasmon needs ε₁ near −3.5 and a small ε₂."]}, "run_times": {"this_property": ["r²SCAN single point with independent-particle optics (28 atoms, 5×5×5 k-mesh, 321 bands, k·p interpolation between the k-points): 2.8 min on 4 vCPUs (AMD EPYC)."]}}